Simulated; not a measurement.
{"formula": "CaFeAgP", "space_group": "P4/nmm", "property": "orbital make-up of the electronic states", "method": {"name": "r²SCAN, with Löwdin's projections of the states", "program": "our DFT code", "known_error": "In our tests on 61 crystals, our DFT code and VASP agreed within 0.05 eV on a centre and 1 point on a share nine times in ten, but another choice of orbitals often changes a share by 10 to 60% of itself, and typically moves a centre by 0.1 eV, or by 0.3 for an early metal's d and 0.7 for a metal's p."}, "notes": ["Our DFT code projects the states on free atoms' orbitals, made orthogonal by Löwdin's method, and our own script averages over energy, so counts and shares are approximate.", "A shell's centre is the mean energy of the middle 80% of its filled states, over all its element's atoms, and its marks are the means around their 10% and 90% points. Its count includes its share of the bonds, so a formally empty shell has one too.", "Energies are from the Fermi level, and states are counted down to −12 eV, or −17 for P 3p. A shell may have gaps between its marks, so its centre is a mean and needn't be a level. Weight in a distant band can pull a mark far out, and the centre too.", "Densities of states are of both spins, and are converged to about 5%, except beside narrow peaks and in dips. Those at the Fermi level are averaged over about 0.1 eV, so beside a steep edge they take in its tail.", "The rest of the states lies in shells that aren't named, such as most elements' outer s, or in no orbital, as between the atoms. Most metals' empty p shells aren't projected on, so their neighbours' counts and shares take in part of that weight.", "The empty d shell of Ca is projected on for the shares, and not for the counts.", "The d shell of Ca is wide enough to take in part of the neighbours' states, so its weight at the Fermi level can be too high.", "The remaining notes are on the crystal's structure and ground state.", "r²SCAN puts the magnetic metals Cr, Fe and Co too low in energy beside many of their compounds, so one that has been made can seem unstable, most of all where that element is among its competing phases.", "In square sheets of Fe in tetrahedra, r²SCAN gives moments that are too large, and often a gap. Real crystals with such sheets are mostly metals, with smaller moments or, as in FeSe and LiFeAs, no magnetic order.", "r²SCAN can give a metal moments that are too large, or that the real one lacks, and can choose the wrong order."], "caution": "The crystal's structure or ground state is in some doubt; see the notes after the results.", "values": {"filled_shells": {"Fe 3d": {"electrons_per_atom": 6.9, "centre_eV": -2.9, "lower_mark_eV": -5.1, "upper_mark_eV": -0.9}, "Ag 4d": {"electrons_per_atom": 9.9, "centre_eV": -5.03, "lower_mark_eV": -6.1, "upper_mark_eV": -4.0}, "P 3p": {"electrons_per_atom": 4.3, "centre_eV": -4.19, "lower_mark_eV": -6.0, "upper_mark_eV": -1.7}}, "states_at_the_fermi_level_per_eV_per_atom": 0.41, "mean_states_per_eV_per_atom_in_ranges_from_the_fermi_level": {"−1.5 to 0 eV": 0.51, "−0.3 to 0 eV": 0.34, "0 to 0.3 eV": 0.48, "0 to 1.5 eV": 0.69}, "shares_at_the_fermi_level_percent": {"Fe 3d": 41, "Ca 3d": 20, "P 3p": 7, "Ag 4d": 2, "the rest": 30}, "states_at_the_fermi_level_per_eV_per_atom_of_its_element": {"Ca 3d": 0.33, "Fe 3d": 0.68, "Ag 4d": 0.026, "P 3p": 0.12}}, "structure": {"origin_choice": 2, "cell": {"a": 3.805, "c": 10.518}, "sites": [["Ca", "2c", 0.25, 0.25, 0.249], ["Fe", "2a", 0.75, 0.25, 0], ["Ag", "2b", 0.75, 0.25, 0.5], ["P", "2c", 0.25, 0.25, 0.8759]], "relaxed_in": "r²SCAN", "starting_structure": "a calculated one from the Alexandria database"}, "ground_state": {"method": "r²SCAN", "program": "our DFT code", "energy_above_hull_meV_per_atom": 102, "magnetic_order": "antiferromagnetic"}, "notes_on_the_results": {"notes": ["Within 1.5 eV of the Fermi level the density of states, per eV and atom and averaged over about 0.1 eV, is highest (1.04) at +1.10 eV. Within 1.5 eV of the Fermi level it is lowest (0.32) at −0.45 eV.", "The remaining notes are on the crystal's structure and ground state.", "In its magnetic order, a distortion strains the crystal by up to 0.9%, which is averaged out in the structure that is given."]}, "run_times": {"this_property": ["Our DFT code, r²SCAN single point with density of states, 2 runs (16 atoms, 196 k-points, 1,008-point k-mesh for the density of states, spin-polarised): 60 to 70 s each on 16 vCPUs (AMD EPYC).", "Of these, the runs added for the analysis of the shells (methods run: r²SCAN) used 16 vCPU-minutes.", "Of these, the runs added for the analysis of the Fermi level (methods run: r²SCAN) used 19 vCPU-minutes.", "A calculation may also rest on runs that weren't added for it."]}}